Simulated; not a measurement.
{"film": "amorphous InGaZnO₄", "guest": "Al", "method": "Plane-wave PAW DFT in our DFT code, at Γ, in fixed periodic cells with one added atom of the guest. Many starts were proposed by a learned potential, and r²SCAN found every structure here, with a cutoff of 330 eV, coarse grids and a held total spin. Energies are single points at those structures, with a free spin and the program's search for lower electronic states, in r²SCAN, r²SCAN+rVV10 and PBEsol at 570 eV, and in HSE06 and DD-PBE0 at 510 eV. (The cutoffs are smooth, and the program's warnings quote their upper ends, 10% higher.) Another method may prefer another site, spin or path than r²SCAN's. DD-PBE0 is PBE0 with 1/ε∞ of exact exchange, here 0.25. A full shell with a wide gap was tested for a magnetic state only in r²SCAN. There is no spin–orbit coupling, and no thermal or zero-point term. A cell's highest filled and lowest empty Kohn–Sham levels are given where they lie at the guest, shifted for its images, which can put them outside the gap.", "cells": "The film is modelled by 6 periodic cells, with no surface, which were chosen from 8 for a low energy and a wide gap. First the learned potential PET-MAD-S 1.6 quenched them from the melt at a median rate of about 60 K/ps, with springs to keep hot anions from pairing. r²SCAN, in an earlier build of our DFT code, then aged each by keeping whichever of over 100 local disturbances lowered it, and r²SCAN+rVV10 relaxed it to zero stress. This record uses 3 of them.", "check_against_measurements": "We found no measured energy of solution or charge level to check these against. Ten ions' bonds in silica, two silicate glasses and As₂Se₃ were a mean of 3.7% from those in X-ray absorption, and mostly too long, which missed our mark of 3%. The measured ions have compensating charges nearby, which these lack, and six are in a glass of another composition.", "known_errors": "Cells scatter by a median 0.14 eV, and in 10 trials another seed's first search moved the stablest energy by a mean of 0.15 eV (each about 6% of a typical one), and at worst by 0.65 eV. In cells four times as large, 9 energies at charge +1 moved by a mean of 0.02 eV (about 1%), 16 at +2 by 0.10 eV (2%), and 10 at higher charges by 0.25 eV (5%), and at worst by 0.53 eV. About a tenth of charged sites have a potential that is centred away from the guest, and can be further off. VASP's r²SCAN, at the same structures, differed from 21 energies of solution by a mean of 0.04 eV (1.5%). A search twice as hard found a site over 0.1 eV lower for 16 of 81 charges, and ended that much higher for 3. Real films have rarer and deeper sites, and other defects, than a few small cells do, and their density may differ.", "film_alone": {"atoms_in_a_cell": {"Ga": 15, "In": 15, "O": 60, "Zn": 15}, "density_g_per_cm3": 6.12, "r²SCAN_permittivity_at_Γ_as_a_median_of_three_cells": {"static": 12.6, "optical": 3.97}, "gap_at_Γ_eV": {"r²SCAN": 1.51, "r²SCAN+rVV10": 1.47, "PBEsol": 0.96, "HSE06": 2.66, "DD-PBE0": 3.38}}, "definitions": "An energy of solution is that of moving one atom from its own crystal (fcc Al, relaxed in each semilocal method on a dense mesh), or from the vacuum, to the lowest site found in a cell. Any electrons go to or from the middle of that method's gap. A real contact sets another Fermi level, and each eV higher adds the charge × 1 eV, so a negative energy needn't mean that the metal dissolves. A charge is the whole cell's, and needn't be the guest's oxidation state. Its images are corrected by Kumagai and Oba's scheme. Charges from 0 to +3 were tried. A learned potential relaxed over 100 starts in a cell, in its voids and its bonds, and at each charge r²SCAN relaxed the lowest few and some others. In cell 1 r²SCAN also started from low sites found there for Co, Ga and Ni. In cell 2 r²SCAN also started from low sites found there for Ni, Ga and Rh. In cell 3 r²SCAN also started from low sites found there for Mn, Ga and Rh. The guest replaces no atom, so a slow reaction with the film could end lower. A charge has values only if r²SCAN leaves no loose electron, hole or spin in the film in at least half of the cells, though the film's own bonds may take up or give a pair of electrons. A level under 0 or over the gap lies in a band. Two of the film's atoms count as bonded up to 0.33 Å over their covalent radii's sum, unless both are Si, Ge, B or P and they share two or more N, O or C neighbours. A bond is listed as broken or made only if their distance also changes by over 0.5 Å, and a metal's contacts with metals, Si or Ge aren't listed.", "stablest_charge_at_mid-gap": {"r²SCAN": "+3", "r²SCAN+rVV10": "+3", "PBEsol": "+3", "HSE06": "+3", "DD-PBE0": "+3"}, "its_mean_energy_of_solution_eV": {"from_its_crystal": {"r²SCAN": -7.13, "r²SCAN+rVV10": -7.31, "PBEsol": -6.99}, "from_the_free_atom": {"r²SCAN": -10.72, "r²SCAN+rVV10": -11.05, "PBEsol": -10.8, "HSE06": -11.28, "DD-PBE0": -11.37}}, "references'_moments_μB": {"the_free_atom": 1.0}, "methods_agree_on": {"the_sign_from_its_crystal": true, "the_sign_from_the_free_atom": true}, "by_charge": {"+3": {"mean_from_its_crystal_eV": {"r²SCAN": -7.13, "r²SCAN+rVV10": -7.31, "PBEsol": -6.99}, "mean_from_the_free_atom_eV": {"r²SCAN": -10.72, "r²SCAN+rVV10": -11.05, "PBEsol": -10.8, "HSE06": -11.28, "DD-PBE0": -11.37}, "r²SCAN_lowest_sites": {"cell 1": {"from_its_crystal_eV": -6.66, "charge_correction_in_that_eV": 1.12, "film's_bonds_changed": {"broken": {"Ga–O": 2, "Zn–O": 5}, "made": {"Ga–O": 2, "Zn–O": 3}}, "neighbours_Å": "O 1.87, O 1.88, O 1.91, O 1.92, O 1.94", "guest's_Bader_charge_e": 2.59, "cell's_moment_μB": 0, "atoms_within_3.6_Å_of_the_guest_xyz": "O -0.89 1.39 0.88; O -1.21 0.19 -1.43; O 0.86 -1.35 -1.04; O -1.09 -1.41 0.72; O 1.54 1.05 -0.51; O 1.43 0.46 2.27; Ga -0.31 -1.13 -2.72; In -2.80 -1.12 -0.65; Ga -1.28 1.85 -2.18; In -0.22 -3.19 -0.29; Zn 1.24 3.01 -0.33; Zn 3.28 0.41 0.15; Ga -2.60 2.09 0.61; In 0.07 2.21 2.56; O 0.60 0.46 -3.32; O -1.46 -2.42 -1.90; In 2.46 0.63 -2.50; Ga 2.61 -2.24 -1.07"}, "cell 2": {"from_its_crystal_eV": -7.84, "charge_correction_in_that_eV": 1.0, "film's_bonds_changed": {"broken": {"Ga–O": 7, "In–O": 10, "Zn–O": 15}, "made": {"Ga–O": 7, "In–O": 12, "Zn–O": 16}}, "neighbours_Å": "O 1.73, O 1.75, O 1.77, O 1.77", "guest's_Bader_charge_e": 2.57, "cell's_moment_μB": 0, "atoms_within_3.6_Å_of_the_guest_xyz": "O 0.01 1.73 0.05; O -1.28 -0.48 1.09; O 1.57 -0.81 0.12; O -0.55 -0.34 -1.65; Zn -1.18 1.86 -1.62; Ga 0.91 -0.03 -2.71; Zn 1.46 -2.46 -0.99; Ga -2.80 0.63 1.06; Ga -0.80 -0.85 2.86; O 2.02 1.27 -2.01; O 0.47 -2.05 2.32; Ga 1.32 2.75 -0.77; Ga 2.48 -1.32 1.69; O -2.94 1.62 -0.47; O -0.28 -3.30 -0.95; Zn -0.53 -3.29 1.00; O 2.79 2.23 0.37"}, "cell 3": {"from_its_crystal_eV": -6.9, "charge_correction_in_that_eV": 0.99, "film's_bonds_changed": {"broken": {"Ga–O": 3, "Zn–O": 9}, "made": {"Zn–O": 8}}, "neighbours_Å": "O 1.73, O 1.78, O 1.78, O 1.78", "guest's_Bader_charge_e": 2.57, "cell's_moment_μB": 0, "atoms_within_3.6_Å_of_the_guest_xyz": "O 0.27 -0.19 1.70; O -0.37 -1.53 -0.83; O -1.28 1.15 -0.44; O 1.51 0.26 -0.91; In 0.90 -1.24 -2.50; Ga -1.90 -2.29 -0.15; Zn -1.07 0.69 2.74; In 3.11 0.29 0.49; Zn -3.12 0.57 0.19; Zn 1.19 -1.58 2.65; O 0.81 3.09 -0.87; O -0.42 2.52 2.19; In -0.92 2.09 -2.47; O -1.99 -2.19 1.66; In -0.97 3.25 0.31; Zn 2.07 1.99 -1.86"}}}}, "charges_with_no_value": {"0": "In r²SCAN an electron lies in the film, away from the guest, in most or all of the cells.", "+1": "In r²SCAN an electron lies in the film, away from the guest, in most or all of the cells.", "+2": "In r²SCAN an electron lies in the film, away from the guest, in most or all of the cells."}, "doubts": ["Some of these results are doubtful; see the notes after them."], "notes_on_the_results": {"doubts": ["At charge +3 in cell 2, the film ends 0.27 eV lower in r²SCAN once the guest is taken out again, and that gain isn't counted."]}, "run_times": ["the guest's starting places, by geometry alone, 3 runs: 5 s each on 4 vCPUs (AMD EPYC).", "relaxations with a learned potential, and not DFT, 24 runs (106 atoms): 3 to 20 s each on one shared H100.", "relaxations at each charge, in r²SCAN at the searches' cutoff, in our DFT code, 3 runs (106 atoms): 357 to 518 s each on 8 vCPUs (AMD EPYC).", "relaxations at each charge, in r²SCAN at the searches' cutoff, in our DFT code, 7 runs (106 atoms): 2 to 242 s each on 4 vCPUs (AMD EPYC, AMD EPYC 9755).", "relaxations of the film with the guest taken out, in r²SCAN at the searches' cutoff, in our DFT code, 6 runs (105 atoms): 79 to 377 s each on 4 vCPUs (AMD EPYC 9755).", "single points in r²SCAN, with the search for lower states, in our DFT code, 6 runs (105 atoms): 68 to 111 s each on 8 vCPUs (AMD EPYC 9755).", "single points in r²SCAN, then r²SCAN+rVV10, then PBEsol, with the search for lower states, in our DFT code, 6 runs (105 to 106 atoms): 70 to 206 s each on 8 vCPUs (AMD EPYC, AMD EPYC 9755, Intel Xeon).", "single points in HSE06, then DD-PBE0, with the search for lower states, in our DFT code, 3 runs (105 atoms): 19 to 26 s each on one H200.", "single points in HSE06, then DD-PBE0, with the search for lower states, in our DFT code, 3 runs (106 atoms): 17 to 28 s each on one H100.", "the free atom in r²SCAN, in our DFT code (1 atoms): 227 s on 8 vCPUs (AMD EPYC).", "the free atom in r²SCAN+rVV10, in our DFT code (1 atoms): 298 s on 8 vCPUs (AMD EPYC).", "the free atom in PBEsol, in our DFT code (1 atoms): 52 s on 8 vCPUs (AMD EPYC).", "the free atom in HSE06, in our DFT code (1 atoms): 107 s on 8 vCPUs (AMD EPYC).", "the free atom in DD-PBE0, in our DFT code (1 atoms): 159 s on 8 vCPUs (AMD EPYC).", "the guest's own crystal, relaxed in r²SCAN, in our DFT code (1 atoms): 9 s on 8 vCPUs (AMD EPYC).", "the guest's own crystal, relaxed in r²SCAN+rVV10, in our DFT code (1 atoms): 8 s on 8 vCPUs (AMD EPYC).", "the guest's own crystal, relaxed in PBEsol, in our DFT code (1 atoms): 6 s on 8 vCPUs (AMD EPYC)."]}